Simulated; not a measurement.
{"formula": "Hf9In2Ga", "space_group": "P4/mmm", "property": "optical response and colour of a metal", "method": {"name": "r²SCAN", "program": "dft", "known_error": "In our tests on 21 metals, its reflectance near 633 nm missed the measured one by 4 percentage points in the median, but by 19 to 28 in copper, TiN and AuAl₂, and in an earlier test by 38 in VN."}, "notes": ["The spectrum is that of independent particles, without local fields or spin–orbit coupling. The free electrons' damping isn't calculated, but taken as 0.1 eV. The transitions between bands are smeared by 0.1 eV, and their lifetimes, which would smooth peaks and dips, are left out.", "A reflectance is a flat surface's at normal incidence, and the colour is that of its mirror reflection in daylight. They and ε are means over polarisations. The film is free-standing and has that mean ε, and the sunlight is AM1.5G. The sphere is far smaller than the wavelength, and a value for a range is a mean over photon energy. The dip is the lowest clear local minimum from 390 to 750 nm, and its place is only rough.", "The lowest plasmon is taken as the first energy at which ε₁ rises through zero with an ε₂ under 2, or under 5 if that zero is sharp. The strongest peak of energy loss can lie far higher. Over 8 eV ε₁ often grazes zero, so the plasmon can be many eV wide, and another zero could have counted. Its energy hasn't been tested against measurement."], "structure": {"cell": {"a": 4.377, "c": 13.117}, "sites": [["Hf", "1a", 0, 0, 0], ["Hf", "2e", 0, 0.5, 0.5], ["Hf", "2g", 0, 0, 0.33], ["Hf", "4i", 0, 0.5, 0.1602], ["In", "2h", 0.5, 0.5, 0.3305], ["Ga", "1c", 0.5, 0.5, 0]], "relaxed_in": "r²SCAN", "starting_structure": "a calculated one from the Alexandria database"}, "values": {"unscreened_plasma_energy_of_free_electrons_eV": 3.36, "least_unscreened_plasma_energy_over_polarisations_eV": 3.27, "polarisation_of_plasmon_and_onset": "none, as they are those of the mean ε", "lowest_plasmon_eV": 14.73, "interband_onset_eV": null, "reflectance_percent": {"450 nm": 53, "550 nm": 57, "633 nm": 65, "650 nm": 65}, "permittivity_at_633_nm": {"ε1": -9.0, "ε2": 26}, "dip_in_reflectance": {"wavelength_nm": 730, "reflectance_percent": 60}, "interband_ε2": {"0.5 eV": 57, "0.75 eV": 55, "1 eV": 55, "1.25 eV": 42, "1.5 eV": 33, "2 eV": 23, "3 eV": 13, "5 eV": 8.5}, "plasmonic_quality_−ε1/ε2_at_633_nm": 0.35, "colour_CIELAB": {"L*": 81, "a*": 3, "b*": 5, "C*": 6}, "sunlight_absorbed_by_an_opaque_piece_percent": 38, "daylight_through_a_10_nm_film_percent": 22, "width_of_hyperbolic_range_eV": 0.0, "absorption_of_a_small_sphere_in_water_um2_per_um3": {"400 to 700 nm": 15, "700 to 1350 nm": 3.9}, "mean_interband_ε2_from_800_to_2500_nm": 49}, "ground_state": {"method": "r²SCAN", "program": "dft", "energy_above_hull_meV_per_atom": 35, "magnetic_order": "none"}, "notes_on_the_results": {"notes": ["The free electrons' plasma energy is 3.36 eV (3.4 across c and 3.3 along c). The mean ε₁ first rises through zero at 0.49 eV, but with an ε₂ of 66 that is too damped to count as a plasmon. The lowest zero that is sharp, or has little loss, is the plasmon at 14.73 eV.", "Up to 8 eV, the mean ε₂ of the transitions between bands has a local peak of 8.5 at 7.0 eV. It is already over 1 at 0.3 eV, the lowest energy that is looked at, so no onset is given. A clear window, in which it stays under 1 just above the plasmon, is looked for only where the plasmon lies under 5 eV.", "At 633 nm, depending on the polarisation, it reflects 66% across c and 63% along c, a contrast of 3 points.", "The absorption of a small sphere of it in water has no strong, clear peak between 0.5 and 5 eV, but rises to 63 μm² per μm³ by 5 eV. The sphere's plasmon needs ε₁ near −3.5 and a small ε₂.", "From 5.99 eV to 6.17 eV, ε₁ is negative for one polarisation and positive for another, and that is the widest of several such stretches. But to count as hyperbolic it has to be larger in size than ε₂ in both, and no such range is 0.05 eV wide. Within that stretch it comes nearest at 6.08 eV, where ε is −0.29 + 6.9i across c and 0.20 + 6.7i along c."]}, "run_times": {"this_property": ["r²SCAN single point with independent-particle optics (12 atoms, 256 k-points, 128-point k-mesh for the optics, 255 bands, k·p interpolation between the k-points): 4.4 min on 4 vCPUs (Intel Xeon)."]}}